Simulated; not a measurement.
{"title": "HF breaking the Ge–Ge back bond of (*Ge)₂(*GeH)Ge(OH), on Ge(100)-(2×1), with one H on each dimer atom", "sort": "cleavage of a back bond", "process": "chemical etching, by neutral molecules or atoms in a vacuum, with no ions, light or solvent", "equation": "(*Ge)₂(*GeH)Ge(OH) + HF(g) → (*Ge)(*GeH)GeF(OH) + *GeH", "notation": "A star marks an atom that is bound to the rest of the solid, a dot a dangling bond, and (g) one molecule or atom in the gas.", "surface": "Ge(100)-(2×1), with one H on each dimer atom. On the reacting Ge atom, OH took the place of H.", "molecules": ["HF, hydrogen fluoride"], "series": [{"series": "A molecule breaks one of a surface atom's bonds (the proton's relay: none; the surface: Ge(100)-(2×1), with one H on each dimer atom; the site: 1; the bond: to *Ge (a back bond); the atom's end groups: (OH); the atom's bonds to the solid: 3)", "what_changes": "the etchant", "here": "HF"}, {"series": "A molecule breaks one of a surface atom's bonds (the etchant: HF; the proton's relay: none; the surface: Ge(100)-(2×1), with one H on each dimer atom; the site: 1; the atom's end groups: (OH); the atom's bonds to the solid: 3; the kind of bond: one to the solid)", "what_changes": "the bond", "here": "to *Ge (a back bond)"}, {"series": "A molecule breaks one of a surface atom's bonds (the etchant: HF; the proton's relay: none; the surface: Ge(100)-(2×1), with one H on each dimer atom; the site: 1; the bond: to *Ge (a back bond); the atom's bonds to the solid: 3)", "what_changes": "the atom's end groups", "here": "(OH)"}, {"series": "A molecule breaks one of a surface atom's bonds (the etchant: HF; the proton's relay: none; the atom's end groups: (OH); the atom's bonds to the solid: 3; the kind of bond: one to the solid)", "what_changes": "the surface and its site, and where an atom has unlike bonds the one that breaks", "here": "Ge(100)-(2×1), with one H on each dimer atom; site 1; (*Ge)₂(*GeH)Ge(OH); bond to *Ge (a back bond)"}, {"series": "A molecule breaks one of a surface atom's bonds (the etchant: HF; the proton's relay: none; the surface: Ge(100)-(2×1), with one H on each dimer atom; the site: 1; the atom's end groups at first: (OH); the kind of bond: one to the solid; the earlier steps' gas: H₂O)", "what_changes": "the number of earlier steps on that atom, and where an atom has unlike bonds the one that breaks", "here": "0, (*Ge)₂(*GeH)Ge(OH), bond to *Ge (a back bond)"}], "method": {"slab": "The slab was cut from the bulk crystal, with 7 atomic layers and an H-capped back. The lowest 2 layers and their H are held. For this record DFT relaxed all but the 32 held atoms of the slab's 81 (Ge₅₆H₂₄O), in a periodic cell of 11.31 by 11.31 Å at 90° (1.28 nm²) that is 25 Å high. The cell's sides and the held atoms' places were set beforehand, with our DFT code, another plane-wave PAW code.", "dft": "Plane-wave PAW DFT in VASP 6.6.1, with a cutoff of 500 eV, a 2×2 mesh of k-points shifted from Γ by 0.5 and 0.5 of a step, Gaussian smearing of 0.01 eV and a dipole correction. Each gas is one molecule in a box, at the same cutoff. The PAW datasets are VASP's F_GW_new, Ge_GW, Ge_d, H_GW and O_GW_new, whose projectors are applied in real space on slabs. Of an element's two, the one with the d shell as valence is for its atoms in the bonds that the search named, those that leave, those bound to N, O or F before the step, and a gas's. Structures were converged on r²SCAN+rVV10's own forces, to 0.03 eV/Å unless a doubt says otherwise, by our optimiser, in which a learned potential only chooses the next point. Each energy is then a single point from a fresh start, with its total moment held at a whole number. Where a closed shell on a slab had orbitals that polarise easily, or a narrow gap, a start with opposed moments was tried too, and a triplet if that won, if the gap was narrow or, in r²SCAN+rVV10, if one atom had filled and empty levels close together. A molecule with a small gap was tried at other total moments. Other methods began from r²SCAN+rVV10's moments, and on a slab kept an open shell's total. The lowest state is given, and that search can miss a lower one. The values in HSE06-D3(BJ), rev-vdW-DF2 and RPBE are such single points on r²SCAN+rVV10's structures, and not those methods' own minima or saddles. RPBE has no dispersion term, so can put a state that dispersion binds, as it does a large adsorbed molecule, far too high. Short launches in RPBE start each run, seed its spins, and print the charges of r²SCAN+rVV10's orbitals, which they then hold still. Their energies and forces, of which VASP can warn, aren't used. HSE06's exact exchange is on VASP's coarser grid (PRECFOCK = Fast), which by an estimate puts about 1% of such cases off by 0.02 to 0.05 eV, or over 10% of a small value.", "search": "Paths were searched with the potential PET-MAD (PET-MAD-S 1.6, learned from r²SCAN without spin), with D3(BJ) added. From 2 choices of reacting atoms it relaxed 112 poses with the bonds half made, tried to climb from 16 of them to saddles, and drove the bonds from 10 other starts, and found 19 paths, repeats included. 3 of the lowest paths were then tried in DFT. The record gives one that runs downhill from the gas if there is one, and otherwise the lowest, preferring those without side reactions. Each saddle has a negative curvature in DFT, and was followed down on both sides. A lower path, or another reaction altogether, may exist. Any barrier between the gas and the path's start wasn't searched for in DFT. Beside those counts, a second search from 40 new starts, with another learned potential, offered DFT one further path. The path that is given came from it.", "clusters": "A value “on a cluster” is the slab's in HSE06-D3(BJ), plus the named method's less HSE06-D3(BJ)'s on H17FGe9O, which is cut from each structure around the reacting atoms, with H on its 12 cut bonds. A gas is its own cluster. Those runs are PySCF's, all-electron and scalar-relativistic (X2C), with density fitting and no counterpoise correction. The functionals are in x2c-TZVPPall with added diffuse functions, and the VV10 and rVV10 terms are evaluated on densities that were converged without them. Whatever the cluster leaves out, such as most of a molecule's binding by dispersion, stays the hybrid's. As a test of the cut, the change from r²SCAN+rVV10 to HSE06-D3(BJ) in the barrier differs by 0.01 eV between cluster and slab, or 1% of that value. In six steps of deposition, ωB97M-V's values on a cluster lay a mean 0.07 eV (6%) from its values on the whole slab in our DFT code, mostly binding more, and 0.19 eV (25%) for one adsorption.", "zero_point_terms": "They are harmonic, from the vibrations of 13 atoms at and around the reacting bonds, with all the others held. DFT's are from central differences of 0.03 Å, which soften the turning of an X–H, so that a free H₂'s or HF's reads up to about 200i cm⁻¹. "}, "known_errors": ["Where 17 saddles from the same search were set against experiments, mostly for small molecules on silicon and metals, r²SCAN+rVV10's energy from the gas was off by 0.38 eV on average (70% of their mean size), and too low in 16. Against seven measured activation energies of eliminations from silanes, halodisilanes and germanes in the gas, r²SCAN+rVV10 with zero-point terms was off by 0.18 eV on average (8%), and missed our mark on the changes between like reactions (0.28 eV off, or about 100% of their mean size). On those molecules ωB97M-V (7%) and CCSD(T) (5%) met our marks. The highest step of one atom's removal didn't predict the measured activation energies of eight whole etches of Si and SiO₂, and missed our mark. Three of those, all by halogens or their atoms, had a stage for which no path to a stable product was found, and the other five were off by 0.8 eV on average (about 80%). These checks, and any counts of repeated searches, are from calculations in our DFT code, another code. The quickest 26 of 28 steps that were searched afresh in both codes had the same sort of outcome, though in one a search found only a part of the path. Their r²SCAN+rVV10 barriers and other energies differed by a mean 0.018 eV (under 2%), and by at most 0.05 eV but for two reaction energies (0.13 and 0.28 eV), whose searches probably found different products. The other 2 weren't compared.", "In a random 44 steps with a whole barrier, a harder search from another seed moved that by a mean 0.04 eV (3%), and lowered no highest saddle by over 0.05 eV, but in two it found only a barrier 0.3 or 0.5 eV (5 or 48%) higher. Of eight with a partial or stray path, it lowered one by 1.05 eV (75% of those barriers' mean). Of 11 with no barrier, it gave a saddle in one. ", "Energies are electronic ones, extrapolated to no smearing, with no zero-point, thermal or entropy terms and no spin–orbit coupling. They hold for this slab and coverage, and the slab's size wasn't varied for this case."], "reacting_bonds": {"mechanism_searched": "The reacting Ge atom gains F, and the Ge atom from which it parts gains H.", "site_and_mechanism": "directly", "bonds_to_form": ["Ge49–F82", "Ge41–H83"], "bonds_to_break": ["F82–H83", "Ge49–Ge41"]}, "outcome": "One saddle was found on the path.", "values": [{"quantity": "barrier", "definition": "The energy of the saddle less that of the adsorbed complex. The path itself starts 0.33 eV above the latter, and no barrier between those two was calculated.", "eV": {"r²SCAN+rVV10": 1.82, "HSE06-D3(BJ)": 1.98, "rev-vdW-DF2": 1.73, "RPBE": 1.78, "ωB97M-V on a cluster": 2.0}, "agreement": "The slab's 3 methods with dispersion span 0.25 eV, or 14% of r²SCAN+rVV10's value.", "zero_point_term_to_add_eV": {"r²SCAN+rVV10": -0.14}}, {"quantity": "saddle's energy from the gas", "definition": "The energy of the saddle less that of the reactants apart. It's negative where the saddle lies below the gas's level.", "eV": {"r²SCAN+rVV10": 1.14, "HSE06-D3(BJ)": 1.38, "rev-vdW-DF2": 1.09, "RPBE": 1.47, "ωB97M-V on a cluster": 1.41}, "agreement": "The slab's 3 methods with dispersion agree on the sign, and span 0.29 eV, or 25% of r²SCAN+rVV10's value. RPBE, without dispersion, has the same sign as r²SCAN+rVV10.", "zero_point_term_to_add_eV": {"r²SCAN+rVV10": -0.05}}, {"quantity": "reverse barrier", "definition": "The energy of the saddle less that of the path's end.", "eV": {"r²SCAN+rVV10": 1.12, "HSE06-D3(BJ)": 1.15, "rev-vdW-DF2": 0.99, "RPBE": 1.03, "ωB97M-V on a cluster": 1.32}, "agreement": "The slab's 3 methods with dispersion span 0.16 eV, or 14% of r²SCAN+rVV10's value.", "zero_point_term_to_add_eV": {"r²SCAN+rVV10": -0.05}}, {"quantity": "adsorption energy", "definition": "The energy of the adsorbed complex less that of the reactants apart. It's negative where the gas binds, before it reacts. Only places near the reacting sites were searched.", "eV": {"r²SCAN+rVV10": -0.68, "HSE06-D3(BJ)": -0.6, "rev-vdW-DF2": -0.63, "RPBE": -0.31, "ωB97M-V on a cluster": -0.6}, "agreement": "The slab's 3 methods with dispersion agree on the sign, and span 0.08 eV, or 12% of r²SCAN+rVV10's value. RPBE, without dispersion, has the same sign as r²SCAN+rVV10.", "zero_point_term_to_add_eV": {"r²SCAN+rVV10": 0.09}}, {"quantity": "reaction energy", "definition": "The energy of the path's end less that of the reactants apart. It's negative where the step releases energy. The product is the minimum in which this path ends, and may not be the lowest.", "eV": {"r²SCAN+rVV10": 0.02, "HSE06-D3(BJ)": 0.23, "rev-vdW-DF2": 0.1, "RPBE": 0.44, "ωB97M-V on a cluster": 0.08}, "agreement": "The slab's 3 methods with dispersion agree on the sign, and span 0.21 eV.", "zero_point_term_to_add_eV": {"r²SCAN+rVV10": 0.0}}, {"quantity": "reaction energy to the lowest product found", "definition": "The same equation's energy, to the lowest product found, which another step's search on this surface had reached, and DFT relaxed again here. No path to that product was calculated. This case's series take this value. Its route or site: directly. In it Ge41 is bonded to H83, Ge36, Ge56 and Ge33; Ge49 is bonded to O80, F82, Ge52 and Ge42; F82 is bonded to Ge49; H83 is bonded to Ge41.", "eV": {"r²SCAN+rVV10": -0.07, "HSE06-D3(BJ)": 0.15, "rev-vdW-DF2": 0.02, "RPBE": 0.35}, "agreement": "The slab's 3 methods with dispersion disagree on the sign, and span 0.22 eV. RPBE, without dispersion, has the opposite sign to r²SCAN+rVV10."}], "rate_constants": {"about": "log₁₀ of rates in s⁻¹ over one saddle at one site, by harmonic transition-state theory. Each takes its method's energies, and r²SCAN+rVV10's quantum vibrations of the atoms that the zero-point terms cover, with those under 50 cm⁻¹ raised to that. The spread is that of the methods with dispersion. It isn't the whole error, since tunnelling, other paths, anharmonic motion and the other atoms' entropy are left out. None is given where a barrier is too low for the theory, or from a molecule that the method binds by under 3kT. They haven't been checked against measurements, and aren't rates of growth or etching.", "tables": [{"of": "From the gas over the saddle. It's for a free site and an ideal gas at 1 Torr, and holds while adsorbed molecules mostly desorb again. None is given where they would mostly fill the site.", "rates": [{"celsius": 25, "log10_per_second": {"r²SCAN+rVV10": null, "HSE06-D3(BJ)": -19.8, "rev-vdW-DF2": -14.9, "RPBE": -21.3, "ωB97M-V on a cluster": -20.2}}, {"celsius": 250, "log10_per_second": {"r²SCAN+rVV10": -8.0, "HSE06-D3(BJ)": -10.3, "rev-vdW-DF2": -7.5, "RPBE": -11.2, "ωB97M-V on a cluster": -10.5}, "spread_in_decades": 3.0}, {"celsius": 600, "log10_per_second": {"r²SCAN+rVV10": -3.8, "HSE06-D3(BJ)": -5.1, "rev-vdW-DF2": -3.5, "RPBE": -5.7, "ωB97M-V on a cluster": -5.3}, "spread_in_decades": 1.8}]}, {"of": "From the adsorbed complex over the saddle. The molecule can desorb instead, so this doesn't rank gases by how readily they react.", "rates": [{"celsius": 25, "log10_per_second": {"r²SCAN+rVV10": -16.4, "HSE06-D3(BJ)": -19.1, "rev-vdW-DF2": -14.8, "RPBE": -15.6, "ωB97M-V on a cluster": -19.4}, "spread_in_decades": 4.6}, {"celsius": 250, "log10_per_second": {"r²SCAN+rVV10": -4.1, "HSE06-D3(BJ)": -5.6, "rev-vdW-DF2": -3.2, "RPBE": -3.7, "ωB97M-V on a cluster": -5.8}, "spread_in_decades": 2.6}, {"celsius": 600, "log10_per_second": {"r²SCAN+rVV10": 2.5, "HSE06-D3(BJ)": 1.6, "rev-vdW-DF2": 3.1, "RPBE": null, "ωB97M-V on a cluster": 1.5}, "spread_in_decades": 1.6}]}, {"of": "Backwards from the path's end over the saddle.", "rates": [{"celsius": 25, "log10_per_second": {"r²SCAN+rVV10": -5.9, "HSE06-D3(BJ)": -6.5, "rev-vdW-DF2": -3.8, "RPBE": -4.4, "ωB97M-V on a cluster": -9.3}, "spread_in_decades": 5.5}, {"celsius": 250, "log10_per_second": {"r²SCAN+rVV10": 1.9, "HSE06-D3(BJ)": 1.6, "rev-vdW-DF2": 3.1, "RPBE": 2.7, "ωB97M-V on a cluster": -0.1}, "spread_in_decades": 3.2}, {"celsius": 600, "log10_per_second": {"r²SCAN+rVV10": 6.1, "HSE06-D3(BJ)": 5.9, "rev-vdW-DF2": 6.8, "RPBE": 6.6, "ωB97M-V on a cluster": 4.9}, "spread_in_decades": 1.9}]}]}, "states": {"about": "All of these are r²SCAN+rVV10's, unless a key names another method. An atom's number is its place in the cell, and a bonded neighbour is any atom within about 1.3 times the sum of the covalent radii, which at a saddle can be a mere contact. Energies count from the surface before the step, with any arriving gas far away. An imaginary wavenumber is from DFT's curvature along a direction that the optimiser's model gave, so its size is roughly a lower limit. Stiff vibrations are the harmonic ones above 1300 cm⁻¹, of the atoms around the reacting bonds alone. A slab's gap and edges are those of the whole thin slab at its k-points, surface states and underside included, so they aren't the material's own. Those points omit Γ, so they can overstate even the slab's gap, and serve only to compare states. Where a molecule has no bound empty level, its LUMO is a state of its box. The dipole is the whole cell's, and is positive where its positive end is on top. Bader's charges are left out where their basins were doubtful, and on a slab with covalent bonds between like atoms, where their signs can mislead. Hirshfeld's are on another scale, and are usually several times smaller. ", "in_order": [{"state": "the surface before the step", "is": "a minimum", "lengths_Å": {"Ge49–Ge41": 2.46}, "stiff_vibrations_per_cm": [2065, 2072, 3788], "bonded_neighbours_Å": {"Ge41": "Ge56 2.45, Ge36 2.45, Ge49 2.46, Ge33 2.48", "Ge49": "O80 1.80, Ge42 2.44, Ge41 2.46, Ge52 2.52"}, "hirshfeld_charges_e": {"Ge41": -0.01, "Ge49": 0.17}, "gap_eV": {"r²SCAN+rVV10": 1.39, "HSE06-D3(BJ)": 1.75}, "band_edges_from_the_vacuum_eV": {"r²SCAN+rVV10": {"highest_filled": -4.93, "lowest_empty": -3.55}, "HSE06-D3(BJ)": {"highest_filled": -5.12, "lowest_empty": -3.37}}, "dipole_e_Å": -0.03}, {"state": "the arriving gas", "is": "a molecule of HF", "lengths_Å": {"F82–H83": 0.92}, "stiff_vibrations_per_cm": [4055], "bonded_neighbours_Å": {"F82": "H83 0.92", "H83": "F82 0.92"}, "hirshfeld_charges_e": {"F82": -0.22, "H83": 0.22}, "homo_lumo_gap_eV": {"r²SCAN+rVV10": 9.72, "HSE06-D3(BJ)": 10.73}}, {"state": "the adsorbed complex", "is": "a minimum off the path, the lowest that was found with the gas whole, which may lie at another site", "energy_eV": -0.68, "lengths_Å": {"F82–H83": 0.97, "H83–O80": 1.56, "H83–Ge49": 2.75}, "stiff_vibrations_per_cm": [2059, 2078, 3087, 3787], "bonded_neighbours_Å": {"Ge49": "O80 1.85, Ge42 2.44, Ge41 2.45, Ge52 2.51", "O80": "H81 0.96, Ge49 1.85", "F82": "H83 0.97", "H83": "F82 0.97"}, "hirshfeld_charges_e": {"Ge49": 0.17, "O80": -0.26, "F82": -0.22, "H83": 0.11}, "gap_eV": {"r²SCAN+rVV10": 1.39, "HSE06-D3(BJ)": 1.75}, "dipole_e_Å": -0.03}, {"state": "the path's start", "is": "a minimum", "energy_eV": -0.35, "lengths_Å": {"Ge49–F82": 3.67, "Ge41–H83": 3.17, "F82–H83": 0.94, "Ge49–Ge41": 2.46}}, {"state": "the saddle", "is": "a saddle", "energy_eV": 1.14, "lengths_Å": {"Ge49–F82": 2.06, "Ge41–H83": 1.86, "F82–H83": 1.12, "Ge49–Ge41": 3.11}, "angles_deg": {"H83–F82–Ge49": 81, "Ge41–Ge49–F82": 66, "F82–H83–Ge41": 167, "Ge49–Ge41–H83": 44}, "imaginary_wavenumber_per_cm": 500, "stiff_vibrations_per_cm": [2073, 2095, 3773], "bonded_neighbours_Å": {"Ge41": "H83 1.86, Ge56 2.45, Ge36 2.45, Ge33 2.47", "Ge49": "O80 1.80, F82 2.06, Ge42 2.46, Ge52 2.50", "F82": "H83 1.12, Ge49 2.06", "H83": "F82 1.12, Ge41 1.86"}, "hirshfeld_charges_e": {"Ge41": -0.04, "Ge49": 0.28, "F82": -0.15, "H83": 0.05}, "gap_eV": {"r²SCAN+rVV10": 1.32, "HSE06-D3(BJ)": 1.68}, "dipole_e_Å": -0.12}, {"state": "the path's end", "is": "a minimum", "energy_eV": 0.02, "lengths_Å": {"Ge49–F82": 1.76, "Ge41–H83": 1.54, "F82–H83": 2.32, "Ge49–Ge41": 3.65}, "stiff_vibrations_per_cm": [2074, 2087, 2101, 3781], "bonded_neighbours_Å": {"Ge41": "H83 1.54, Ge36 2.43, Ge56 2.43, Ge33 2.44", "Ge49": "F82 1.76, O80 1.80, Ge52 2.48, Ge42 2.52", "F82": "Ge49 1.76", "H83": "Ge41 1.54"}, "hirshfeld_charges_e": {"Ge41": 0.04, "Ge49": 0.32, "F82": -0.25, "H83": -0.08}, "gap_eV": {"r²SCAN+rVV10": 1.41, "HSE06-D3(BJ)": 1.78}, "dipole_e_Å": -0.16}]}, "structures": {"about": "Positions in Å of the reacting groups and the atoms that hold them, with the vacuum along +z. The minima and saddles are r²SCAN+rVV10's. The slab is periodic in its plane, so two bonded atoms may be printed a cell apart.", "the path's start": "Ge33 2.82 5.66 12.72; Ge36 5.67 2.82 12.45; Ge41 4.32 4.16 13.99; Ge42 7.15 7.00 14.04; Ge49 6.19 5.10 15.28; Ge52 7.97 3.34 15.30; Ge56 3.37 2.29 15.24; O80 5.79 5.45 16.99; F82 2.88 5.42 16.82; H83 2.90 4.49 16.81", "the saddle": "Ge33 2.81 5.61 12.72; Ge36 5.66 2.90 12.54; Ge41 4.32 4.23 14.11; Ge42 7.22 7.06 14.01; Ge49 6.82 5.26 15.64; Ge52 8.13 3.16 15.32; Ge56 3.33 2.30 15.25; O80 7.67 5.68 17.17; F82 5.04 5.63 16.61; H83 4.63 5.19 15.67", "the path's end": "Ge33 2.75 5.66 12.64; Ge36 5.68 2.86 12.46; Ge41 4.18 4.14 13.89; Ge42 7.19 7.00 14.16; Ge49 6.98 5.24 15.96; Ge52 8.18 3.16 15.35; Ge56 3.35 2.33 15.28; O80 8.17 5.75 17.22; F82 5.53 5.16 16.96; H83 5.07 5.11 14.68"}, "run_times": ["relaxations with the learned potential PET-MAD and D3(BJ) (81 atoms): 99 s on 8 vCPUs (AMD EPYC).", "search for the step's paths with the learned potential PET-MAD and D3(BJ) (83 atoms): 2,657 s on 16 vCPUs (AMD EPYC).", "starts for a second search with the learned potential PET-MAD and D3(BJ) (83 atoms): 160 s on 8 vCPUs (Intel Xeon).", "searches for saddles and their ends with a learned potential, and not DFT (83 atoms): 48 s on one shared H100.", "single points on a second search's paths with the learned potential PET-MAD and D3(BJ) (83 atoms): 61 s on 4 vCPUs (AMD EPYC).", "single points of a molecule or a capped cluster in HSE06-D3(BJ), ωB97M-V, r²SCAN+rVV10, in a triple-zeta basis, in PySCF (26 atoms): 377 s on 16 vCPUs (AMD EPYC).", "single points of a molecule or a capped cluster in HSE06-D3(BJ), ωB97M-V, r²SCAN+rVV10, in a triple-zeta basis, in PySCF (2 atoms): 10 s on 8 vCPUs (AMD EPYC).", "single points of a molecule or a capped cluster in HSE06-D3(BJ), ωB97M-V, r²SCAN+rVV10, in a triple-zeta basis, in PySCF, 3 runs (28 atoms): 316 to 448 s each on 32 vCPUs (AMD EPYC, Intel Xeon)."]}